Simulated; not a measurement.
{"series": "Single impacts of Xe at 25 eV on Si(100), along the normal, aimed at a point 0.1 Å from the highest atom of the first element in the host's formula", "what_changes": "the surface's ending or coverage, and with it the atoms at the aim", "about": "These values are gathered from the members' own records, and the series may have further members that aren't given here. A pair of members is compared in the methods that have both. The methods disagree on it if two put it in opposite orders, each by more than any stated margin, and it's otherwise too close to tell if one is within that margin. Signs are counted likewise. A percentage is null where the mean size is within the margin. Agreement between methods doesn't show that they're right.", "quantities": [{"quantity": "the share of its energy that the projectile takes away, in %", "methods_and_checks": ["Each value is from one trajectory of a neutral atom into a slab at rest, by Born–Oppenheimer dynamics in VASP in the functional that is named. It hasn't been checked against measurements. The periodic cells are small, which can change what leaves and the damage. Such cells were tested against much larger ones with Ar, on a learned potential. Where either cell lost an atom off its top, both lost as many in about 70%. The counts of broken bonds differed by 28% of their mean. Bonds are judged by distance."], "members": [{"member": "Si(100)-(2×1), with one Br on each dimer atom", "note": "In r²SCAN: The Xe is reflected, and keeps 1.75 eV (7.0% of its energy). Nothing else leaves within 699 fs. Once relaxed, atoms of the slab that have moved by over 1 Å: 1 Si and 1 Br (the deepest began 4.0 Å beneath the host's top). The furthest move is 9.05 Å. Bonds between its remaining atoms that are broken: 1 Si–Br and 1 Si–Si. New ones: 4 Si–Br (2.26 to 2.84 Å).", "r²SCAN": 7.0}, {"member": "Si(100)-(2×1), with one Cl on each dimer atom", "note": "In r²SCAN: The Xe is reflected, and keeps 2.83 eV (11.3% of its energy). Nothing else leaves within 654 fs. Once relaxed, atoms of the slab that have moved by over 1 Å: 1 Cl (it began 1.9 Å above the host's top). The furthest move is 8.87 Å. Bonds between its remaining atoms that are broken: 1 Si–Cl and 1 Si–Si. New ones: 2 Si–Cl (2.12 to 2.15 Å).", "r²SCAN": 11.3}, {"member": "Si(100)-(2×1), with one F on each dimer atom", "note": "In r²SCAN: The Xe is reflected, and keeps 2.38 eV (9.5% of its energy). Nothing else leaves within 548 fs. Once relaxed, atoms of the slab that have moved by over 1 Å: 4 Si and 2 F (the deepest began 4.0 Å beneath the host's top). The furthest move is 7.63 Å. Bonds between its remaining atoms that are broken: 4 Si–Si and 1 Si–F. New ones: 3 Si–Si and 1 Si–F (1.64 to 2.66 Å).", "r²SCAN": 9.5}, {"member": "Si(100)-(2×1), with one H on each dimer atom", "note": "In r²SCAN: The Xe is reflected, and keeps 3.53 eV (14.1% of its energy). Nothing else leaves within 666 fs. Once relaxed, atoms of the slab that have moved by over 1 Å: 3 Si and 1 H (the deepest began 5.3 Å beneath the host's top), of which 1 took a like atom's place. The furthest move is 5.19 Å. Bonds between its remaining atoms that are broken: 7 Si–Si and 1 Si–H. New ones: 8 Si–Si and 1 Si–H (1.49 to 2.74 Å). Its own record lists a doubt.", "r²SCAN": 14.1}, {"member": "bare Si(100), with buckled dimers (p(2×2))", "note": "In r²SCAN: The Xe is reflected, and keeps 3.41 eV (13.7% of its energy). Nothing else leaves within 593 fs. Once relaxed, atoms of the slab that have moved by over 1 Å: 3 Si (the deepest began 4.3 Å beneath the host's top), of which 1 took a like atom's place. The furthest move is 4.67 Å. Bonds between its remaining atoms that are broken: 5 Si–Si. New ones: 11 Si–Si (2.35 to 2.70 Å). Its own record lists a doubt.", "r²SCAN": 13.7, "PBEsol": 5.9, "RPBE": 17.6}, {"member": "bare Si(100), with buckled dimers (p(2×2)), after adding 10.2 Cl per nm²", "note": "In r²SCAN: The Xe is reflected, and keeps 1.44 eV (5.7% of its energy). Nothing else leaves within 589 fs. Once relaxed, atoms of the slab that have moved by over 1 Å: 1 Si and 5 Cl (the deepest began 2.4 Å beneath the host's top). The furthest move is 3.00 Å. Bonds between its remaining atoms that are broken: 2 Si–Cl and 1 Si–Si. New ones: 3 Si–Cl and 1 Si–Si (2.01 to 2.42 Å).", "r²SCAN": 5.7}, {"member": "bare Si(100), with buckled dimers (p(2×2)), after adding 13.5 F per nm²", "note": "In r²SCAN: The Xe is reflected, and keeps 1.31 eV (5.2% of its energy). Nothing else leaves within 623 fs. Once relaxed, atoms of the slab that have moved by over 1 Å: 4 Si and 6 F (the deepest began 3.5 Å beneath the host's top), of which 1 took a like atom's place. The furthest move is 2.90 Å. Bonds between its remaining atoms that are broken: 3 Si–Si. New ones: 8 Si–Si (2.37 to 2.73 Å). Its own record lists a doubt.", "r²SCAN": 5.2}]}, {"quantity": "the projectile's greatest depth beneath the top layer of Si atoms, in Å", "methods_and_checks": ["Each value is from one trajectory of a neutral atom into a slab at rest, by Born–Oppenheimer dynamics in VASP in the functional that is named. It hasn't been checked against measurements. That layer's height is the one above which the slab at rest has about one such atom per 30 Å²."], "members": [{"member": "Si(100)-(2×1), with one Br on each dimer atom", "note": "Its highest Si, which is bonded to 3 Si and 1 Br, lies 0.0 Å above that layer, and its highest atom of any kind 2.1 Å.", "r²SCAN": -1.52}, {"member": "Si(100)-(2×1), with one Cl on each dimer atom", "note": "Its highest Si, which is bonded to 3 Si and 1 Cl, lies 0.0 Å above that layer, and its highest atom of any kind 1.9 Å.", "r²SCAN": -0.1}, {"member": "Si(100)-(2×1), with one F on each dimer atom", "note": "Its highest Si, which is bonded to 3 Si and 1 F, lies 0.0 Å above that layer, and its highest atom of any kind 1.5 Å.", "r²SCAN": 0.42}, {"member": "Si(100)-(2×1), with one H on each dimer atom", "note": "Its highest Si, which is bonded to 3 Si and 1 H, lies 0.0 Å above that layer, and its highest atom of any kind 1.4 Å. Its own record lists a doubt.", "r²SCAN": 1.78}, {"member": "bare Si(100), with buckled dimers (p(2×2))", "note": "Its highest Si, which is bonded to 3 Si, lies 0.0 Å above that layer, and its highest atom of any kind 0.0 Å. Its own record lists a doubt.", "r²SCAN": 2.1, "PBEsol": 2.22, "RPBE": 2.21}, {"member": "bare Si(100), with buckled dimers (p(2×2)), after adding 10.2 Cl per nm²", "note": "Its highest Si, which is bonded to 1 Si and 3 Cl, lies 2.8 Å above that layer, and its highest atom of any kind 3.8 Å.", "r²SCAN": -3.44}, {"member": "bare Si(100), with buckled dimers (p(2×2)), after adding 13.5 F per nm²", "note": "Its highest Si, which is bonded to 2 Si and 2 F, lies 0.2 Å above that layer, and its highest atom of any kind 1.2 Å. Its own record lists a doubt.", "r²SCAN": -0.86}]}, {"quantity": "the greatest kinetic energy of any of the slab's atoms, in eV", "methods_and_checks": ["Each value is from one trajectory of a neutral atom into a slab at rest, by Born–Oppenheimer dynamics in VASP in the functional that is named. It hasn't been checked against measurements."], "members": [{"member": "Si(100)-(2×1), with one Br on each dimer atom", "r²SCAN": 15.56}, {"member": "Si(100)-(2×1), with one Cl on each dimer atom", "r²SCAN": 11.66}, {"member": "Si(100)-(2×1), with one F on each dimer atom", "r²SCAN": 8.25}, {"member": "Si(100)-(2×1), with one H on each dimer atom", "note": "Its own record lists a doubt.", "r²SCAN": 7.44}, {"member": "bare Si(100), with buckled dimers (p(2×2))", "note": "Its own record lists a doubt.", "r²SCAN": 9.44, "PBEsol": 10.11, "RPBE": 9.28}, {"member": "bare Si(100), with buckled dimers (p(2×2)), after adding 10.2 Cl per nm²", "r²SCAN": 3.46}, {"member": "bare Si(100), with buckled dimers (p(2×2)), after adding 13.5 F per nm²", "note": "Its own record lists a doubt.", "r²SCAN": 5.99}]}, {"quantity": "the potential energy at the step with the greatest force on the projectile, in eV", "methods_and_checks": ["Single points in VASP on structures from one r²SCAN trajectory for each member, counted from the slab at rest and the projectile far away. All the methods share those structures, and what an impact leaves is partly chance, so their agreement doesn't make a jump between members a trend. No such energy has been checked against a measurement."], "members": [{"member": "Si(100)-(2×1), with one Br on each dimer atom", "r²SCAN": 9.86, "r²SCAN+rVV10": 9.67, "PBEsol": 9.04, "RPBE": 10.04}, {"member": "Si(100)-(2×1), with one Cl on each dimer atom", "r²SCAN": 6.43, "r²SCAN+rVV10": 6.25, "PBEsol": 5.86, "RPBE": 6.67}, {"member": "Si(100)-(2×1), with one F on each dimer atom", "r²SCAN": 4.33, "r²SCAN+rVV10": 4.18, "PBEsol": 4.02, "RPBE": 4.68}, {"member": "Si(100)-(2×1), with one H on each dimer atom", "note": "Its own record lists a doubt.", "r²SCAN": 7.47, "r²SCAN+rVV10": 7.23, "PBEsol": 6.72, "RPBE": 7.86}, {"member": "bare Si(100), with buckled dimers (p(2×2))", "note": "Its own record lists a doubt.", "r²SCAN": 4.21, "r²SCAN+rVV10": 4.02, "PBEsol": 3.67, "RPBE": 4.64}, {"member": "bare Si(100), with buckled dimers (p(2×2)), after adding 10.2 Cl per nm²", "r²SCAN": 9.96, "r²SCAN+rVV10": 9.75, "PBEsol": 8.95, "RPBE": 10.23}, {"member": "bare Si(100), with buckled dimers (p(2×2)), after adding 13.5 F per nm²", "note": "Its own record lists a doubt.", "r²SCAN": 8.97, "r²SCAN+rVV10": 8.74, "PBEsol": 8.23, "RPBE": 9.38}], "agreement": {"margin": 0.2, "all methods": {"on_each_member's_sign": {"agree": 7, "disagree": 0}, "on_each_pair's_order": {"agree": 19, "disagree": 0, "too_close_to_tell": 2}}, "r²SCAN+rVV10 against r²SCAN": {"on_each_member's_sign": {"agree": 7, "disagree": 0}, "on_each_pair's_order": {"agree": 19, "disagree": 0, "too_close_to_tell": 2}, "mean_difference": -0.199, "mean_absolute_difference_as_percent_of_the_mean_size": 2.7, "mean_absolute_difference_in_changes_between_members_as_percent_of_their_mean_size": 1.3}, "PBEsol against r²SCAN": {"on_each_member's_sign": {"agree": 7, "disagree": 0}, "on_each_pair's_order": {"agree": 19, "disagree": 0, "too_close_to_tell": 2}, "mean_difference": -0.677, "mean_absolute_difference_as_percent_of_the_mean_size": 9.3, "mean_absolute_difference_in_changes_between_members_as_percent_of_their_mean_size": 9.2}, "RPBE against r²SCAN": {"on_each_member's_sign": {"agree": 7, "disagree": 0}, "on_each_pair's_order": {"agree": 19, "disagree": 0, "too_close_to_tell": 2}, "mean_difference": 0.324, "mean_absolute_difference_as_percent_of_the_mean_size": 4.4, "mean_absolute_difference_in_changes_between_members_as_percent_of_their_mean_size": 3.9}}}, {"quantity": "the lasting energy of the relaxed slab and of all that left it, in eV", "methods_and_checks": ["Single points in VASP on structures from one r²SCAN trajectory for each member, counted from the slab at rest and the projectile far away. All the methods share those structures, and what an impact leaves is partly chance, so their agreement doesn't make a jump between members a trend. No such energy has been checked against a measurement. The periodic cells are small, which can change what leaves and the damage. Such cells were tested against much larger ones with Ar, on a learned potential. Where either cell lost an atom off its top, both lost as many in about 70%. The counts of broken bonds differed by 28% of their mean. Bonds are judged by distance."], "members": [{"member": "Si(100)-(2×1), with one Br on each dimer atom", "note": "One k-point couples the damage to its periodic images, so each method's value includes +0.28 eV, by which a shifted 2×2 mesh changes r²SCAN's on the same structures.", "r²SCAN": 5.91, "r²SCAN+rVV10": 5.81, "PBEsol": 4.89, "RPBE": 5.62}, {"member": "Si(100)-(2×1), with one Cl on each dimer atom", "note": "One k-point couples the damage to its periodic images, so each method's value includes +0.24 eV, by which a shifted 2×2 mesh changes r²SCAN's on the same structures.", "r²SCAN": 5.14, "r²SCAN+rVV10": 5.04, "PBEsol": 4.33, "RPBE": 5.02}, {"member": "Si(100)-(2×1), with one F on each dimer atom", "note": "One k-point couples the damage to its periodic images, so each method's value includes +0.43 eV, by which a shifted 2×2 mesh changes r²SCAN's on the same structures.", "r²SCAN": 6.74, "r²SCAN+rVV10": 6.67, "PBEsol": 5.84, "RPBE": 6.14}, {"member": "Si(100)-(2×1), with one H on each dimer atom", "note": "One k-point couples the damage to its periodic images, so each method's value includes +0.74 eV, by which a shifted 2×2 mesh changes r²SCAN's on the same structures. Its own record lists a doubt.", "r²SCAN": 8.39, "r²SCAN+rVV10": 8.26, "PBEsol": 7.14, "RPBE": 7.86}, {"member": "bare Si(100), with buckled dimers (p(2×2))", "note": "One k-point couples the damage to its periodic images, so each method's value includes +1.35 eV, by which a shifted 2×2 mesh changes r²SCAN's on the same structures. Its own record lists a doubt.", "r²SCAN": 6.15, "r²SCAN+rVV10": 6.01, "PBEsol": 4.31, "RPBE": 5.59}, {"member": "bare Si(100), with buckled dimers (p(2×2)), after adding 10.2 Cl per nm²", "note": "One k-point couples the damage to its periodic images, so each method's value includes +0.03 eV, by which a shifted 2×2 mesh changes r²SCAN's on the same structures.", "r²SCAN": 3.02, "r²SCAN+rVV10": 2.77, "PBEsol": 2.31, "RPBE": 3.65}, {"member": "bare Si(100), with buckled dimers (p(2×2)), after adding 13.5 F per nm²", "note": "One k-point couples the damage to its periodic images, so each method's value includes +0.22 eV, by which a shifted 2×2 mesh changes r²SCAN's on the same structures. Its own record lists a doubt.", "r²SCAN": 5.46, "r²SCAN+rVV10": 5.36, "PBEsol": 4.65, "RPBE": 5.41}], "agreement": {"margin": 0.3, "all methods": {"on_each_member's_sign": {"agree": 7, "disagree": 0}, "on_each_pair's_order": {"agree": 17, "disagree": 1, "too_close_to_tell": 3}}, "r²SCAN+rVV10 against r²SCAN": {"on_each_member's_sign": {"agree": 7, "disagree": 0}, "on_each_pair's_order": {"agree": 20, "disagree": 0, "too_close_to_tell": 1}, "mean_difference": -0.127, "mean_absolute_difference_as_percent_of_the_mean_size": 2.2, "mean_absolute_difference_in_changes_between_members_as_percent_of_their_mean_size": 3.3}, "PBEsol against r²SCAN": {"on_each_member's_sign": {"agree": 7, "disagree": 0}, "on_each_pair's_order": {"agree": 17, "disagree": 1, "too_close_to_tell": 3}, "mean_difference": -1.05, "mean_absolute_difference_as_percent_of_the_mean_size": 18.0, "mean_absolute_difference_in_changes_between_members_as_percent_of_their_mean_size": 22.4}, "RPBE against r²SCAN": {"on_each_member's_sign": {"agree": 7, "disagree": 0}, "on_each_pair's_order": {"agree": 18, "disagree": 0, "too_close_to_tell": 3}, "mean_difference": -0.217, "mean_absolute_difference_as_percent_of_the_mean_size": 6.8, "mean_absolute_difference_in_changes_between_members_as_percent_of_their_mean_size": 25.6}}}]}